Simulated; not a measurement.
{"fragment": "CH3C", "formula": "C2H3", "face": "CsCl-type RuSi(110)", "about": "Part of a network of reactions for the thermal atomic layer deposition of RuSi on itself. The slab was cut from the crystal at rev-vdW-DF2's lattice (a = 2.931 Å), and is 6.3 Å thick, with its lowest 50% of atoms held and Ru and Si outermost. In rev-vdW-DF2 it had the lowest surface energy of 8 endings of 5 low-index faces that aren't polar, each in its smallest cell, at chemical potentials midway between those of the film's equilibria with its two neighbouring solids. In rev-vdW-DF2's tests of this slab with Cl, CO and an adatom, a finer k-mesh than the energies' moved an energy of adsorption by up to 0.03 eV (1.5%), a wider cell (where the site was the same) by 0.02 eV (1.1%), and more held layers by 0.04 eV (2.2%), where the percentages are of those energies' mean size. The film is taken to be this form of the crystal, though it may grow in another, or be amorphous.", "method": "Plane-wave PAW DFT. rev-vdW-DF2 made the structures and vibrations, from starts that learned potentials proposed, and r²SCAN+rVV10, optB88-vdW and RPBE are single points on those structures. optB88-vdW is close kin to rev-vdW-DF2, so their agreement shows little, and RPBE has no dispersion, so it binds large fragments too weakly. A star marks what is adsorbed. Each fragment is alone in its cell on a clean face, where a film that grows is crowded and rough. Energies are electronic, with no zero-point energy unless they say so. The slab is Ru32Si32, with its lowest 32 atoms held, in a cell of 0.97 nm² by 22.5 Å, with a dipole correction. Its k-mesh is 2×2 shifted for structures and 3×3 for energies, which are extrapolated from a Gaussian smearing of 0.2 eV. Each energy had a search for lower electronic states. rev-vdW-DF2's also tested for a magnet, and the other methods have spin only where it found one. Free molecules and solids were relaxed in rev-vdW-DF2 too, in cells and meshes of their own, and each method has one cutoff for them and the slab. Atoms count as bonded within 1.22 times the sum of their covalent radii plus 0.1 Å, and hollows of different stacking aren't told apart. Wavenumbers are with the slab held still, so by the reduced mass the stretch of a bond to one of its atoms is too low, by up to about half where that atom is much the lighter.", "search": "The learned potential PET-MAD relaxed 40 starts, which were made by docking it at random sites. It then tried 16 changes to the lowest. Another learned potential relaxed 96 more starts. DFT relaxed 3 of the proposed structures.", "known_errors": ["Against 9 binding energies of H, O and small molecules on Ru, Rh and Ir, derived from measurements, the mean absolute error was 0.33 eV (29% of the mean size) in rev-vdW-DF2, 0.49 (43%) in r²SCAN+rVV10, 0.33 (29%) in optB88-vdW and 0.29 (25%) in RPBE. In rev-vdW-DF2, all of them were too strong. RPBE's error is mostly that of NH₃ and two alkanes, which it binds too weakly or not at all. In rev-vdW-DF2, 7 differences between them of over 0.2 eV (0.61 on average) were 25% off, and 100% had the right sign. So rev-vdW-DF2 missed our pass mark (0.2 eV and 25%, with differences under 50% off and 85% right in sign). Trends between faces are barely tested. No measured case had a halogen, a precursor or a large ligand, or was on Mo or a compound.", "A random 75 early fragments were searched again, about three times as hard and from another seed. In rev-vdW-DF2 that found a state over 0.1 eV lower (3% of a mean formation energy) in 6 of them, by at most 0.8 eV. The larger ones among them had had about 50 to 65 starts on PET-MAD, where later ones have 112."], "formation_energy_eV": {"reaction": "2 CH4(g) → CH3C* + 2.5 H2(g)", "rev-vdW-DF2": 1.9, "r²SCAN+rVV10": 2.13, "optB88-vdW": 1.91, "RPBE": 2.69, "range": "0.79 eV, 37% of their mean size (0.23 eV without RPBE)", "signs": "agree"}, "in_rev-vdW-DF2": {"bonded": "C to 2 Ru and 1 Si", "bonds_to_the_slab_Å": {"C1–Si(s)": [1.84], "C1–Ru(s)": [2.09, 2.09]}, "own_bonds_Å": {"C1–C2": 1.5, "C2–H3": 1.1, "C2–H4": 1.1, "C2–H5": 1.1}, "bader_charge_e": -0.95, "bader_charges_e": {"C1": -1.05, "C2": 0.03, "H3": 0.02, "H4": 0.02, "H5": 0.01}, "work_function_eV": {"clean": 5.14, "with_it": 4.85}, "d_band_centre_of_the_bonded_atoms_when_clean_eV": -1.33, "largest_move_of_a_slab_atom_Å": 0.29, "wavenumbers_cm-1": "130 150 158 371 381 545 941 991 1084 1333 1399 1406 2896 2954 2969", "poses_and_their_eV_above_it_on_the_structures_mesh": [["C to 2 Ru and 1 Si", 0.0], ["C to 2 Ru and 2 Si", 0.33]], "structure_Å": "C1 0.00 0.00 1.06; C2 0.12 -0.08 2.55; H3 -0.79 -0.54 2.99; H4 0.23 0.93 2.99; H5 0.99 -0.69 2.86; Si(s) -1.25 0.88 0.04; Ru(s) -0.06 -1.73 -0.11; Ru(s) 1.61 0.64 -0.11"}, "run_times": ["a search for a fragment's poses with the learned potential PET-MAD (69 atoms): 122 s on 16 vCPUs (AMD EPYC).", "relaxations with a learned potential, and not DFT (69 atoms): 11 s on one shared H100.", "rev-vdW-DF2 relaxation of a slab, 4 runs (64 to 69 atoms): 22 to 79 s each on 16 vCPUs (AMD EPYC, Intel Xeon).", "rev-vdW-DF2 single point on a slab, with a search for lower electronic states, 3 runs (64 to 69 atoms): 13 to 462 s each on 16 vCPUs (AMD EPYC, Intel Xeon).", "r²SCAN+rVV10 single point on a slab, with a search for lower electronic states, 2 runs (64 to 69 atoms): 57 to 130 s each on 16 vCPUs (AMD EPYC).", "optB88-vdW single point on a slab, with a search for lower electronic states, 2 runs (64 to 69 atoms): 25 to 82 s each on 16 vCPUs (AMD EPYC, Intel Xeon).", "RPBE single point on a slab, with a search for lower electronic states, 2 runs (64 to 69 atoms): 15 to 25 s each on 16 vCPUs (AMD EPYC).", "rev-vdW-DF2 force constants of an adsorbate by finite differences in the DFT code (69 atoms): 402 s on 16 vCPUs (Intel Xeon)."]}